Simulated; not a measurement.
{"formula": "Tl2BiP2S7", "space_group": "C2/c", "property": "the band gap in the modified Becke–Johnson potential, a semilocal stand-in for a hybrid", "method": {"name": "the mBJ potential, starting from the crystal as relaxed in r²SCAN+rVV10", "program": "VASP 6.6.1", "run_in": "mBJ", "in_general": "Tran and Blaha's potential (2009) is made for gaps. It is self-consistent on the ground state's structure and magnetic order, without spin–orbit coupling. In our tests against measured gaps, it erred by 0.2 eV without bias for 29 common s–p semiconductors, where r²SCAN was 0.55 too low. mBJ averaged 0.7 too low for wide-gap insulators, 0.4 for empty d shells and 1.3 for copper(I). Open d shells can be far off. VASP gives the potential and its levels, and our own scripts find the band edges.", "caveats": ["The authors of mBJ fitted its two parameters to the measured band gaps of 23 solids, and this crystal may have been among them."]}, "structure": {"cell": {"a": 23.042, "b": 6.69, "c": 18.422, "beta": 121.01}, "sites": [["Tl", "8f", 0.0095, 0.0288, 0.3831], ["Tl", "8f", 0.1799, 0.4966, 0.5258], ["Bi", "8f", 0.1616, 0.4525, 0.7452], ["P", "8f", 0.049, 0.4773, 0.811], ["P", "8f", 0.163, 0.0065, 0.1351], ["S", "8f", 0.0256, 0.48, 0.9006], ["S", "8f", 0.098, 0.2237, 0.8095], ["S", "8f", 0.0986, 0.2301, 0.5842], ["S", "8f", 0.1013, 0.2804, 0.308], ["S", "8f", 0.1051, 0.257, 0.1005], ["S", "8f", 0.218, 0.032, 0.765], ["S", "8f", 0.2288, 0.0124, 0.0911]], "relaxed_in": "r²SCAN+rVV10", "starting_structure": "a measured one from the Crystallography Open Database"}, "values": {"band_gap_in_mBJ_in_eV": 2.62, "excess_of_the_least_direct_gap_over_the_band_gap_in_mBJ_in_eV": 0.1}, "notes_on_the_results": {"notes": ["Band gap in mBJ, by VASP, on the structure that r²SCAN+rVV10 gave: 2.62 eV, indirect, from a point near k = (0, 0.33, 0) to a point near k = (0.33, 0, −0.5). The least direct gap is 2.71 eV, at Γ. Here k is in the reciprocal axes of the conventional cell.", "The potential's strength c, which follows from the cell's mean of |∇ρ|/ρ, is 1.26. Becke and Johnson's own potential has c = 1.", "Band gap in r²SCAN+rVV10 itself, by our DFT code in the ground state: 2.29 eV, indirect, from a point near k = (0, 0.33, 0) to a point near k = (0.31, 0, −0.38)."]}, "run_times": {"this_calculation": ["VASP, mBJ ground state and band-edge search (48 atoms, 10 k-points): 93 min on 16 vCPUs (AMD EPYC)."]}}